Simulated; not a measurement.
{"formula": "Sc3Zr3RhTe2", "space_group": "P-62m", "property": "orbital make-up of the electronic states", "method": {"name": "r²SCAN, with Löwdin's projections of the states", "program": "our DFT code", "known_error": "In our tests on 61 crystals, our DFT code and VASP agreed within 0.05 eV on a centre and 1 point on a share nine times in ten, but another choice of orbitals often changes a share by 10 to 60% of itself, and typically moves a centre by 0.1 eV, or by 0.3 for an early metal's d and 0.7 for a metal's p."}, "notes": ["Our DFT code projects the states on free atoms' orbitals, made orthogonal by Löwdin's method, and our own script averages over energy, so counts and shares are approximate.", "A shell's centre is the mean energy of the middle 80% of its filled states, over all its element's atoms, and its marks are the means around their 10% and 90% points. Its count includes its share of the bonds, so a formally empty shell has one too.", "Energies are from the Fermi level, and states are counted down to −12 eV, or −17 for Sc 3d, Zr 4d, Te 5s and Te 5p. A shell may have gaps between its marks, so its centre is a mean and needn't be a level. Weight in a distant band can pull a mark far out, and the centre too.", "Densities of states are of both spins, and are converged to about 5%, except beside narrow peaks and in dips. Those at the Fermi level are averaged over about 0.1 eV, so beside a steep edge they take in its tail.", "The rest of the states lies in shells that aren't named, such as most elements' outer s, or in no orbital, as between the atoms. Most metals' empty p shells aren't projected on, so their neighbours' counts and shares take in part of that weight.", "The d shell of Sc is wide enough to take in part of the neighbours' states, so its weight in the filled states and at the Fermi level can be too high.", "These states are calculated without spin–orbit coupling, which would split Te 5p."], "caution": "The crystal's structure or ground state is in some doubt; see the notes after the results.", "structure": {"cell": {"a": 7.8, "c": 3.661}, "sites": [["Sc", "3f", 0.243, 0, 0], ["Zr", "3g", 0.5954, 0, 0.5], ["Rh", "1b", 0, 0, 0.5], ["Te", "2c", "1/3", "2/3", 0]], "relaxed_in": "r²SCAN", "starting_structure": "a calculated one from the Open Quantum Materials Database"}, "values": {"filled_shells": {"Sc 3d": {"electrons_per_atom": 1.9, "centre_eV": -1.75, "lower_mark_eV": -4.4, "upper_mark_eV": -0.2}, "Zr 4d": {"electrons_per_atom": 3.3, "centre_eV": -1.87, "lower_mark_eV": -5.7, "upper_mark_eV": -0.4}, "Rh 4d": {"electrons_per_atom": 8.4, "centre_eV": -3.02, "lower_mark_eV": -3.4, "upper_mark_eV": -1.9}, "Te 5s": {"electrons_per_atom": 1.6, "centre_eV": -13.11, "lower_mark_eV": -13.6, "upper_mark_eV": -11.5}, "Te 5p": {"electrons_per_atom": 4.3, "centre_eV": -5.04, "lower_mark_eV": -6.3, "upper_mark_eV": -3.0}}, "states_at_the_fermi_level_per_eV_per_atom": 0.83, "mean_states_per_eV_per_atom_in_ranges_from_the_fermi_level": {"−1.5 to 0 eV": 0.85, "−0.3 to 0 eV": 0.63, "0 to 0.3 eV": 0.86, "0 to 1.5 eV": 0.86}, "shares_at_the_fermi_level_percent": {"Sc 3d": 43, "Zr 4d": 36, "Rh 4d": 6, "Te 5p": 1, "the rest": 14}, "states_at_the_fermi_level_per_eV_per_atom_of_its_element": {"Sc 3d": 1.06, "Zr 4d": 0.89, "Rh 4d": 0.44, "Te 5s": 0.011, "Te 5p": 0.044}}, "ground_state": {"method": "r²SCAN", "program": "our DFT code", "energy_above_hull_meV_per_atom": 68, "magnetic_order": "ferromagnetic", "kind_of_order_is_decided_in_this_method": false}, "notes_on_the_results": {"notes": ["Within 1.5 eV of the Fermi level the density of states, per eV and atom and averaged over about 0.1 eV, is highest (1.47) at the upper end of that range. Within 1.5 eV of the Fermi level it is lowest (0.37) at −0.30 eV.", "The remaining notes are on the crystal's structure and ground state.", "The magnetic order is undecided, since the lowest states are too close to rank with confidence. DFT often gives a metal weak moments that the real one lacks, so this one's may not be real."]}, "run_times": {"this_property": ["Our DFT code, r²SCAN single point with density of states, 2 runs (9 atoms, 1,800-point k-mesh for the density of states, spin-polarised): 62 s (360 k-points) and 84 s (960 k-points) on 16 vCPUs (AMD EPYC)."]}}